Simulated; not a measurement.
{"formula": "Rb2LiDyBr6", "space_group": "Fm-3m", "property": "phonon spectrum", "method": {"name": "harmonic phonons by finite displacements in r²SCAN+rVV10", "program": "Our DFT code for the forces and phonopy 4.13 for the interpolation, with our own scripts for the force constants and sums", "known_error": "In our tests of r²SCAN, 11 of 136 crystals with a measured structure had an imaginary mode, and in 7 crystals whose lowest mode was at 20i to 73i cm⁻¹, VASP's lay within 9 cm⁻¹ of it."}, "notes": ["The force constants are from frozen waves at 6 distinct wavevectors, on a superlattice that is at least 21 Å across.", "The LO–TO splitting is from Born charges and ε∞ found by perturbation theory in our DFT code with r²SCAN.", "The optical frequencies at Γ are without the shift of the longitudinal modes.", "The zone's boundary is listed only where a wave doubles the cell.", "The dispersion's lines are in the reciprocal axes of the conventional cell, and run from Γ up to the wave that doubles the primitive cell. A point with * is interpolated, which is least sure for the lowest branches, and can make a real mode imaginary. At ζ = 0 the longitudinal modes have their shift for that direction.", "A negative frequency is an imaginary one.", "Our tests of these vibrations against measurement had no crystal with a partly filled 4f shell in the core.", "The remaining notes are on the crystal's structure and ground state.", "Dy is calculated as trivalent, with its 4f electrons held in the core, so their moment and levels are left out. Its PAW file is pslibrary's, regenerated with an added f projector that was set by agreement with VASP.", "The gap in r²SCAN+rVV10 is usually too narrow, but the 4f levels that are left out, above all Pr's and Tb's, can really lie inside a wide gap, and make the real one narrower still."], "caution": "Some of these results are doubtful; see the notes after them.", "structure": {"cell": {"a": 10.848}, "sites": [["Rb", "8c", 0.25, 0.25, 0.25], ["Li", "4a", 0, 0, 0], ["Dy", "4b", 0.5, 0.5, 0.5], ["Br", "24e", 0.246, 0, 0]], "relaxed_in": "r²SCAN+rVV10", "starting_structure": "a calculated one from the Materials Project"}, "values": {"has_imaginary_modes": true, "most_imaginary_frequency_cm-1": -30, "most_imaginary_at": "Γ", "highest_frequency_cm-1": 271, "optical_frequencies_at_gamma_cm-1": [-30, -30, -30, 42, 42, 42, 42, 42, 42, 51, 51, 51, 77, 77, 77, 87, 87, 87, 146, 146, 180, 180, 180, 193, 234, 234, 234], "highest_longitudinal_frequency_at_gamma_cm-1": 269, "frequencies_at_zone_boundary_cm-1": {"X": [-29, 34, 34, 37, 37, 38, 43, 43, 54, 56, 56, 58, 58, 59, 60, 66, 66, 75, 76, 76, 89, 147, 175, 180, 180, 180, 184, 232, 232, 232], "L": [23, 23, 30, 30, 30, 32, 40, 40, 41, 41, 42, 47, 63, 66, 66, 76, 76, 81, 82, 82, 96, 155, 155, 170, 170, 171, 210, 228, 228, 271]}, "dispersion_cm-1": {"(ζ, 0, 0)": {"ζ = 0": [-30, -30, -30, 0, 0, 0, 42, 42, 42, 42, 42, 51, 51, 51, 53, 77, 77, 87, 87, 87, 94, 146, 146, 180, 180, 193, 199, 234, 234, 269], "ζ = 1/2": [-30, 21, 21, 23, 23, 40, 40, 40, 40, 43, 43, 52, 54, 54, 63, 77, 77, 81, 81, 88, 88, 147, 156, 176, 180, 180, 198, 233, 233, 256], "ζ = 1": [-29, 34, 34, 37, 37, 38, 43, 43, 54, 56, 56, 58, 58, 59, 60, 66, 66, 75, 76, 76, 89, 147, 175, 180, 180, 180, 184, 232, 232, 232]}, "(ζ, ζ, 0)": {"ζ = 0": [-30, -30, -30, 0, 0, 0, 42, 42, 42, 42, 42, 51, 51, 51, 53, 77, 77, 87, 87, 87, 94, 146, 146, 180, 180, 193, 199, 234, 234, 269], "ζ = 1/2": [17, 24, 26, 31, 33, 40, 40, 40, 43, 44, 44, 49, 56, 56, 65, 75, 78, 80, 81, 84, 93, 153, 155, 170, 172, 180, 204, 228, 233, 261], "ζ = 1": [-29, 34, 34, 37, 37, 38, 43, 43, 54, 56, 56, 58, 58, 59, 60, 66, 66, 75, 76, 76, 89, 147, 175, 180, 180, 180, 184, 232, 232, 232]}, "(ζ, ζ, ζ)": {"ζ = 0": [-30, -30, -30, 0, 0, 0, 42, 42, 42, 42, 42, 51, 51, 51, 53, 77, 77, 87, 87, 87, 94, 146, 146, 180, 180, 193, 199, 234, 234, 269], "ζ = 1/4*": [-18, -15, -15, 20, 20, 37, 41, 41, 42, 43, 43, 46, 54, 56, 56, 78, 78, 84, 84, 85, 96, 150, 150, 176, 176, 180, 207, 230, 230, 268], "ζ = 1/2": [23, 23, 30, 30, 30, 32, 40, 40, 41, 41, 42, 47, 63, 66, 66, 76, 76, 81, 82, 82, 96, 155, 155, 170, 170, 171, 210, 228, 228, 271]}}, "density_of_states": {"bin_width_cm-1": 20, "percent_of_modes": [2, 16, 26, 14, 10, 0, 0, 6, 10, 2, 2, 7, 2, 1], "percent_imaginary": 2.6}, "mean_frequency_cm-1": null, "zero_point_energy_meV_per_atom": null, "vibrational_entropy_J_per_K_mol_atoms": null, "isochoric_heat_capacity_J_per_K_mol_atoms": null}, "ground_state": {"method": "r²SCAN+rVV10", "program": "our DFT code", "energy_above_hull_meV_per_atom": 11, "magnetic_order_without_4f_moments": "none"}, "notes_on_the_results": {"notes": ["There are imaginary modes at 3 of the 6 wavevectors that were calculated. The lowest calculated mode is 30i cm⁻¹ at Γ. It has 100% of its kinetic energy on Br. Br moves furthest. So the crystal would distort at 0 K, unless zero-point motion prevents it. Heat can make such a structure stable, which harmonic phonons can't show.", "The sums over the modes don't count as values, since they need every mode to be real. With every imaginary mode, which is 2.6% of all, taken as a real one of the same size, the sums over the zone give a mean frequency of 95 cm⁻¹, a zero-point energy of 17.7 meV per atom, and at 298 K an entropy of 51.5 and a heat capacity of 24.3 J/(K·mol of atoms). The lowest gap in the spectrum runs from 96 to 146 cm⁻¹."]}, "run_times": {"this_property": ["Our DFT code, r²SCAN+rVV10 single point, 5 runs (10 atoms, 4×4×4 k-mesh): 16 to 33 s each on 4 vCPUs, summing to 2.2 min.", "Our DFT code, r²SCAN+rVV10 single point, 20 runs: from 12 s (20 atoms, 32 k-points) to 29 s (40 atoms, 16 k-points) on 16 vCPUs (AMD EPYC), summing to 6.7 min.", "Our DFT code, r²SCAN DFPT permittivity and Born charges with their ground state (10 atoms, 3×3×3 k-mesh, 4×4×4 k-mesh for the field's response in a reduced basis, 8×8×8 k-mesh for the sum of the electric susceptibility): 2.7 min on 4 vCPUs (AMD EPYC).", "phonopy, phonon spectrum and thermal properties from given force constants (10 atoms): 2 s on 4 vCPUs (Intel Xeon).", "phonopy, phonon density of states from given force constants (10 atoms): 2 s on 4 vCPUs (Intel Xeon).", "phonopy, phonon dispersion from given force constants (10 atoms): 2 s on 4 vCPUs (Intel Xeon).", "Together these used 2.1 vCPU-hours."]}}